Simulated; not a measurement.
{"formula": "MoCr2MnAl2", "space_group": "P4mm", "property": "magnetic ground state among collinear orders", "method": {"name": "r²SCAN", "program": "dft", "known_error": "On metals of V to Ni other than oxides and halides in our tests, it told rightly whether a magnet has a net moment or is an antiferromagnet in 82 of 96, made strong magnets' net moments 14% too large on average, and gave moments to 13 of 22 that have no magnetic order. Its competing phases and elements may have used any of our builds. Put on one zero, their energies agreed within 0.13 meV per atom in nine of ten, but about one magnetic run in fifty ended in another state."}, "notes": ["The moments are spins alone, and a site's is that within a sphere whose radius is about 0.4 of its atom's shortest bond.", "A label such as Cr1 counts that element's sites, in the structure's order.", "The polarisation is averaged over about 0.1 eV.", "Moments that are too large can reverse the polarisation's sign, as they do in iron.", "r²SCAN puts the magnetic metals Cr, Fe and Co too low in energy beside many of their compounds, so one that has been made can seem unstable, most of all where that element is among its competing phases.", "In our tests r²SCAN made most magnetic metals' net moments too large, a few by over half. A weak moment can be several times too large, and even a large one may not be real.", "r²SCAN's large moments on Cr made several metals' volumes over 5% too large in our tests."], "caution": "Some of these results are doubtful; see the notes after them.", "values": {"magnetic_order": "ferrimagnetic", "kind_of_order_is_decided_in_this_method": true, "net_moment_μB_per_formula_unit": 1.15, "magnetisation_T": 0.16, "site_moments_μB": {"Mo": -0.83, "Cr1": -2.74, "Cr2": 2.46, "Mn": 2.68, "Al1": -0.11}, "spin_polarisation_at_fermi_level_percent": 61, "list_of_orders": [{"order": "the ground state's order (spins opposed in all of the Cr1–Cr2 pairs at 2.53 Å, none of the Cr2–Mn pairs at 2.98 Å and all of the Cr1–Mn pairs at 5.04 Å)", "energy_meV_per_magnetic_atom": -70}, {"order": "spins opposed in all of the Cr1–Cr2 pairs at 2.53 Å, none of the Cr2–Mn pairs at 2.98 Å and none of the Cr1–Mn pairs at 5.04 Å", "energy_meV_per_magnetic_atom": -48}, {"order": "spins opposed in all of the Cr1–Cr2 pairs at 2.53 Å, all of the Cr2–Mn pairs at 2.98 Å and all of the Cr1–Mn pairs at 5.04 Å", "energy_meV_per_magnetic_atom": -26}, {"order": "spins opposed in all of the Cr1–Cr2 pairs at 2.53 Å, all of the Cr2–Mn pairs at 2.98 Å and none of the Cr1–Mn pairs at 5.04 Å", "energy_meV_per_magnetic_atom": 0}]}, "structure": {"cell": {"a": 3.082, "c": 8.826}, "sites": [["Mo", "1a", 0, 0, 0], ["Cr", "1a", 0, 0, 0.3576], ["Cr", "1b", 0.5, 0.5, 0.5041], ["Mn", "1b", 0.5, 0.5, 0.8421], ["Al", "1a", 0, 0, 0.6786], ["Al", "1b", 0.5, 0.5, 0.1768]], "relaxed_in": "r²SCAN", "starting_structure": "a calculated one, made by putting other elements into a structure from the Materials Project or the Crystallography Open Database and relaxing it with the learned potential PET-OMat"}, "ground_state": {"method": "r²SCAN", "program": "dft", "energy_above_hull_meV_per_atom": 104}, "notes_on_the_results": {"notes": ["By their coarse meshes of k-points, the list's energies can be several meV off.", "Spins are opposed in all of the Cr1–Cr2 pairs at 2.53 Å and in none of the Cr2–Mn pairs at 2.98 Å.", "This is the lowest state found from 30 collinear starts. The list's distances and energies, per Cr or Mn atom, are from rougher runs with fewer k-points, on one structure close to the final one. With the two compared states relaxed and with the full k-points, this state lies 52 meV per Cr or Mn atom below the state that parallel spins led to. Some spins of a parallel start turned over by themselves, so there is no relaxed parallel state to compare with. The list leaves out further states, from +181 up."]}}